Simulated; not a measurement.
{"formula": "Ce2AmO6", "space_group": "P-3m1", "property": "magnetic ground state among collinear orders", "method": {"name": "r²SCAN", "program": "dft", "known_error": "On compounds of Ce, Yb and the actinides in our tests, it told rightly whether a magnet has a net moment or is an antiferromagnet in 29 of 41, and gave moments to 30 of 43 that have no magnetic order."}, "notes": ["The moments are spins alone, and a site's is that within a sphere whose radius is about 0.4 of its atom's shortest bond.", "A label such as O2 counts that element's sites, in the structure's order.", "The values with spin–orbit coupling rest on a further run, with no atom moved and the spins started along c. All the others leave it out.", "The polarisation is averaged over about 0.1 eV.", "Nearly all the compounds of Am from which the hull is built are copies of like elements' compounds, so a missing competing phase is likelier than usual.", "r²SCAN leaves the 4f electron of trivalent Ce at the Fermi level, which can make an insulator a metal. A partly filled 4f shell has several states in r²SCAN, and a calculation can end in one that is up to 0.1 eV per atom above the lowest.", "A partly filled 5f shell has several states in r²SCAN, and a calculation can end in one that is up to 0.1 eV per atom above the lowest, with another gap and another ranking of the magnetic orders. In our tests against measurement, r²SCAN bound trivalent americium too weakly, by about 0.8 eV for each Am atom, and tetravalent by 0.4. So it can make americium divalent where it really isn't.", "The moments on americium are the spins alone, without the orbital moment. In trivalent americium, the usual kind, the orbital moment cancels the spin, so americium may really have no moment.", "r²SCAN can give a metal moments that are too large, or that the real one lacks, and can choose the wrong order."], "caution": "Some of these results are doubtful; see the notes after them.", "structure": {"cell": {"a": 3.807, "c": 9.512}, "sites": [["Ce", "2d", "1/3", "2/3", 0.3332], ["Am", "1a", 0, 0, 0], ["O", "2c", 0, 0, 0.2489], ["O", "2d", "1/3", "2/3", 0.0802], ["O", "2d", "1/3", "2/3", 0.5831]], "relaxed_in": "r²SCAN", "starting_structure": "a guess, made by putting other elements into another crystal's structure, with its cell estimated from like compounds, by learned potentials and a fit to DFT's volumes"}, "values": {"magnetic_order": "ferromagnetic", "kind_of_order_is_decided_in_this_method": false, "net_moment_μB_per_formula_unit": 5.0, "magnetisation_T": 0.49, "site_moments_μB": {"Ce": 0.04, "Am": 4.82, "O2": -0.16}, "spin_polarisation_at_fermi_level_percent": 100, "whole_band_gap_of_the_insulating_spin_eV": 2.4, "with_spin_orbit": {"sizes_of_spin_moments_μB": {"Am": 4.58, "O": {"from": 0.0, "to": 0.13}}, "net_spin_moment_μB_per_formula_unit": 4.83}, "without_it_on_the_same_k_points": {"sizes_of_spin_moments_μB": {"Am": 4.82, "O": {"from": 0.01, "to": 0.16}}, "net_spin_moment_μB_per_formula_unit": 5.0}, "list_of_orders": [{"order": "parallel spins", "energy_meV_per_magnetic_atom": 0}, {"order": "spins opposed in none of the Am–Am pairs at 3.81 Å, none at 6.59 Å and all at 9.51 Å", "energy_meV_per_magnetic_atom": 0.0}, {"order": "spins opposed in 1/3 of the Am–Am pairs at 3.81 Å, 2/3 at 6.59 Å and none at 9.51 Å", "energy_meV_per_magnetic_atom": 48}, {"order": "spins opposed in 2/3 of the Am–Am pairs at 3.81 Å, 2/3 at 6.59 Å and all at 9.51 Å", "energy_meV_per_magnetic_atom": 56}]}, "ground_state": {"method": "r²SCAN", "program": "dft", "energy_above_hull_meV_per_atom": 11}, "notes_on_the_results": {"notes": ["By their coarse meshes of k-points, the list's energies can be several meV off.", "The magnetic order is undecided, since the lowest states are too close to rank with confidence. One of them has opposed spins and no net moment, and the values are for another.", "This is the lowest state found from ten collinear starts. The list's distances and energies, per Am, are from rougher runs with fewer k-points, on the structure relaxed from parallel spins. With the full k-points, and relaxed only where that promised a gain, the best other state lies within 0.1 meV per Am of it. The list leaves out further states, from +57 up.", "It is a half-metal, with its gap in the minority spin. r²SCAN puts the filled 5f levels of americium too high and the empty ones too low, which can close a gap, and then makes its magnetic order and spin polarisation unreliable. Such salts are usually insulators, so the real crystal may well have a gap."]}}